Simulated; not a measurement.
{"formula": "Fe4Al3Ge", "space_group": "P4/mmm", "property": "surface energy and work function", "of": {"face": "(1 0 0)", "termination": "half a plane of Fe, with Al3Ge at 1.48 Å beneath it as cut"}, "method": {"name": "r²SCAN on a slab", "program": "dft", "known_error": "In our r²SCAN tests on four faces of Fe and Ni, work functions were 0.25 to 1.0 eV too low, and Fe's mean surface energy matched measurement; other magnets' are untested."}, "notes": ["The slab was started in the crystal's magnetic order, and no other was tried at the face.", "The surface stress is rough: in our test on one face of a metal, it went from 0.8 to 1.9 N/m with the mesh and the thickness.", "The moments are sizes, for each element's outermost atoms, however deep those lie. Each is within a sphere whose radius is about 0.4 of its atom's shortest bond, so a change in that bond at the face changes the value by that alone.", "The cut leaves half of one plane on each side, and a face that ends in a whole plane can have very different values.", "The cut breaks 36.2 Fe–Al (2.53 to 2.54 Å), 18.1 Fe–Fe (2.74 to 2.97 Å), 12.1 Fe–Ge (2.47 Å) and 9.0 Al–Al (2.97 Å) bonds per nm², for the two new faces together.", "The slab is bare and stoichiometric. A learned potential (PET-OMat) chose its cut and starting positions, from which r²SCAN relaxed it. A reconstruction may have been missed, and no other thickness was tried.", "The remaining notes are on the crystal's structure and ground state.", "r²SCAN puts the magnetic metals Cr, Fe and Co too low in energy beside many of their compounds, so one that has been made can seem unstable, most of all where that element is among its competing phases.", "r²SCAN can give a metal moments that are too large, or that the real one lacks, and can choose the wrong order."], "caution": "The crystal's structure or ground state is in some doubt; see the notes after the results.", "structure": {"cell": {"a": 2.907, "c": 11.659}, "sites": [["Fe", "2g", 0, 0, 0.1275], ["Fe", "2g", 0, 0, 0.3824], ["Al", "1c", 0.5, 0.5, 0], ["Al", "2h", 0.5, 0.5, 0.2543], ["Ge", "1d", 0.5, 0.5, 0.5]], "relaxed_in": "r²SCAN", "starting_structure": "a calculated one from the Alexandria database", "slab": {"atoms": 32, "thickness_A": 11.9, "surface_cell": {"a": 2.85, "b": 11.66, "gamma": 90.0}}}, "values": {"surface_energy_J_per_m2": 1.99, "work_function_eV": 4.11, "tensile_surface_stress_averaged_over_directions_N_per_m": 1.2, "outer_atoms_move_out_from_slab_middle_A": {"Fe": 0.04}, "moment_within_spheres_of_topmost_atoms_μB": {"Fe": 2.92}, "their_moment_within_spheres_in_the_crystal_μB": {"Fe": {"least": 1.79, "greatest": 2.17}}}, "ground_state": {"method": "r²SCAN", "program": "dft", "energy_above_hull_meV_per_atom": 127, "magnetic_order": "antiferromagnetic"}, "notes_on_the_results": {"notes": ["Another cut of this face gives 1.97 J/m², as the mean of its two sides.", "The remaining notes are on the crystal's structure and ground state.", "Another structure of this formula, one from our own calculations in space group I4/mmm, lies 21 meV per atom below the crystal.", "In its magnetic order, a distortion strains the crystal by up to 2.2%, which is averaged out in the structure that is given."]}, "run_times": {"this_property": ["The learned potential PET-OMat, first guess at the structure, which DFT may not use (16 atoms): 10 s on 4 vCPUs (Intel Xeon).", "The learned potential PET-OMat, screening and relaxations of candidate slabs, 4 runs: from 34 s (at most 96 atoms, 1 face) to 2.8 min (at most 96 atoms, 12 faces) on 16 vCPUs (AMD EPYC), summing to 6.7 min.", "r²SCAN relaxation in a fixed cell, 2 runs (spin-polarised, cell with vacuum): 47 s (32 atoms, 49 k-points, 5 steps) and 8.7 min (96 atoms, 20 k-points, 17 steps) on 16 vCPUs (AMD EPYC).", "r²SCAN single point, 2 runs (spin-polarised): 66 s (32 atoms, 600 k-points) and 3.1 min (96 atoms, 35 k-points, cell with vacuum) on 16 vCPUs (AMD EPYC).", "r²SCAN single point, 2 runs (spin-polarised): 2.3 min (32 atoms, 100 k-points, cell with vacuum) and 2.4 min (16 atoms, 1,120 k-points) on 4 vCPUs (Intel Xeon 6975P-C).", "r²SCAN relaxation in a fixed cell, 2 runs (32 atoms, 52 k-points, spin-polarised, cell with vacuum): 2.8 min (6 steps) and 3.7 min (7 steps) on 16 vCPUs (AMD EPYC).", "r²SCAN single point, 3 runs (spin-polarised): from 35 s (16 atoms, 1,045 k-points) to 2.0 min (32 atoms, 95 k-points, cell with vacuum) on 16 vCPUs (AMD EPYC), summing to 4.5 min.", "Together these used 8.7 vCPU-hours.", "These runs were for 4 cuts of its faces together."]}}